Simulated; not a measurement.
{"formula": "RbInBiH", "space_group": "R3m", "property": "band gap", "method": {"name": "HSE06, without phonons or spin–orbit coupling, but for the values that name the coupling", "program": "dft", "known_error": "In our tests on 56 compounds of Tl, Pb or Bi, HSE06 without spin–orbit coupling missed the measured gap by 0.5 eV on average, and was usually too wide."}, "notes": ["The change that spin–orbit coupling makes to the gap is from HSE06 made self-consistent with it.", "In our tests on 16 gaps under 4 eV, HSE06 with the coupling was 0.2 eV narrower than measured on average, and it can be 1 eV narrower in an ionic crystal.", "Coordinates of k are in the reciprocal axes of the conventional cell."], "caution": "Some of these results are doubtful; see the notes after them.", "values": {"band_gap_eV": 0.47, "gap_type": "direct", "valence_top_at": "zone-boundary point k = (0, 0, 1.5)", "conduction_bottom_at": "zone-boundary point k = (0, 0, 1.5)", "least_direct_gap_eV": 0.47, "band_gap_with_spin_orbit_eV": 0.0}, "structure": {"cell": {"a": 4.679, "c": 19.957}, "sites": [["Rb", "3a", 0, 0, 0], ["In", "3a", 0, 0, 0.4782], ["Bi", "3a", 0, 0, 0.1999], ["H", "3a", 0, 0, 0.3865]], "relaxed_in": "r²SCAN+rVV10", "starting_structure": "a calculated one from the Alexandria database"}, "ground_state": {"method": "r²SCAN+rVV10", "program": "dft", "energy_above_hull_meV_per_atom": 10, "band_gap_eV": 0.28, "band_gap_with_spin_orbit_eV": 0.0, "magnetic_order": "none"}, "notes_on_the_results": {"notes": ["The valence bands are as high at Γ, to within 0.01 eV.", "With the coupling, any gap is under 0.05 eV."]}, "run_times": {"this_property": ["HSE06 single point (4 atoms, 196 k-points): 8 s on 16 vCPUs (Intel Xeon).", "HSE06 single point with band energies (4 atoms, 196 k-points, bands at 3 k-points): 20 s on 16 vCPUs (Intel Xeon).", "HSE06+SOC single point (4 atoms, 196 k-points): 59 s on 16 vCPUs (Intel Xeon).", "Together these used 23 vCPU-minutes."]}}